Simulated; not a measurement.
{"title": "HCl breaking the last Si–O back bond of (*O)SiCl₃, with H₂O as the proton's relay, on amorphous SiO₂ with 4.1 OH per nm² (after 2 HCl), at site 1", "sort": "cleavage of the last back bond", "process": "chemical etching, by neutral molecules or atoms in a vacuum, with no ions, light or solvent", "equation": "(*O)SiCl₃ + HCl(g) + H₂O(g) → *OH + H₂O(g) + SiCl₄(g)", "notation": "A star marks an atom that is bound to the rest of the solid, a dot a dangling bond, and (g) one molecule or atom in the gas.", "surface": "amorphous SiO₂ with 4.1 OH per nm². On the reacting Si atom, Cl took the place of OH. The surface had already been through (*O)₃SiCl + HCl(g) → (*O)₂SiCl₂ + *OH. Then came (*O)₂SiCl₂ + HCl(g) → (*O)SiCl₃ + *OH. Each earlier step gave the lowest such product that a search found, whatever its barrier. The values are those of this slab's site 1 alone, and a glass's other sites can differ widely, even with the same formula.", "molecules": ["HCl, hydrogen chloride", "H₂O, water"], "series": [{"series": "A molecule breaks one of a surface atom's bonds (the etchant: HCl; the surface: amorphous SiO₂ with 4.1 OH per nm²; the site: 1; the bond: to *O (a back bond); the atom's end groups: Cl₃; the atom's bonds to the solid: 1; the earlier steps: 2 × HCl)", "what_changes": "the proton's relay", "here": "H₂O"}, {"series": "A molecule breaks one of a surface atom's bonds (the etchant: HCl; the proton's relay: H₂O; the atom's end groups: Cl₃; the atom's bonds to the solid: 1; the earlier steps: 2 × HCl; the kind of bond: one to the solid)", "what_changes": "the surface and its site", "here": "amorphous SiO₂ with 4.1 OH per nm²; site 1; (*O)SiCl₃; bond to *O (a back bond)"}, {"series": "A molecule breaks one of a surface atom's bonds (the etchant: HCl; the proton's relay: H₂O; the surface: amorphous SiO₂ with 4.1 OH per nm²; the site: 1; the atom's end groups at first: Cl; the kind of bond: one to the solid; the earlier steps' gas: HCl)", "what_changes": "the number of earlier steps on that atom", "here": "2, (*O)SiCl₃, bond to *O (a back bond)"}, {"series": "A molecule breaks one of a surface atom's bonds (the etchant: HX; the proton's relay: H₂O; the surface: amorphous SiO₂ with 4.1 OH per nm²; the site: 1; the bond: to *O (a back bond); the atom's end groups: X₃; the atom's bonds to the solid: 1; the earlier steps: 2 × HX)", "what_changes": "the halogen X", "here": "Cl"}], "method": {"slab": "The slab was cut from a glass that the learned potential PET-MAD-S 1.6 quenched from the melt, and that r²SCAN+rVV10 relaxed to zero stress. Its lower part is held, and the cut bonds there are capped with H or OH. That potential chose which silanols to condense, and annealed the top, and r²SCAN+rVV10 then chose among several forms. For this record DFT relaxed all but the 34 held atoms of the slab's 104 (Si₂₉H₁₃O₅₉Cl₃), in a periodic cell of 12.05 by 12.04 Å at 91° (1.45 nm²) that is 30 Å high. The cell's sides and the held atoms' places were set beforehand, with our DFT code, another plane-wave PAW code.", "dft": "Plane-wave PAW DFT in VASP 6.6.1, with a cutoff of 500 eV, the Γ point alone, Gaussian smearing of 0.01 eV and a dipole correction. Each gas is one molecule in a box, at the same cutoff. The PAW datasets are VASP's Cl_h, H_GW, O_GW_new and Si, whose projectors are applied in real space on slabs. Structures were converged on r²SCAN+rVV10's own forces, to 0.03 eV/Å unless a doubt says otherwise, by our optimiser, in which a learned potential only chooses the next point. Each energy is then a single point from a fresh start, with its total moment held at a whole number. Where a closed shell on a slab had orbitals that polarise easily, or a narrow gap, a start with opposed moments was tried too, and a triplet if that won, if the gap was narrow or, in r²SCAN+rVV10, if one atom had filled and empty levels close together. A molecule with a small gap was tried at other total moments. Other methods began from r²SCAN+rVV10's moments, and on a slab kept an open shell's total. The lowest state is given, and that search can miss a lower one. The values in HSE06-D3(BJ), rev-vdW-DF2 and RPBE are such single points on r²SCAN+rVV10's structures, and not those methods' own minima or saddles. RPBE has no dispersion term, so can put a state that dispersion binds, as it does a large adsorbed molecule, far too high. Short launches in RPBE start each run, seed its spins, and print the charges of r²SCAN+rVV10's orbitals, which they then hold still. Their energies and forces, of which VASP can warn, aren't used. HSE06's exact exchange is on VASP's coarser grid (PRECFOCK = Fast), which by an estimate puts about 1% of such cases off by 0.02 to 0.05 eV, or over 10% of a small value.", "search": "Paths were searched with the potential PET-MAD (PET-MAD-S 1.6, learned from r²SCAN without spin), with D3(BJ) added. From 1 choice of reacting atoms it relaxed 179 poses with the bonds half made, tried to climb from 28 of them to saddles, and drove the bonds from 16 other starts, and found 9 paths, repeats included. 5 of the lowest paths were then tried in DFT. The record gives one that runs downhill from the gas if there is one, and otherwise the lowest, preferring those without side reactions. Each saddle has a negative curvature in DFT, and was followed down on both sides. A lower path, or another reaction altogether, may exist. Any barrier between the gas and the path's start wasn't searched for in DFT. Beside those counts, a second search from 40 new starts, with another learned potential, offered DFT two further paths. The path that is given came from it. The lowest product was also sought by a second search, from new starts. Adsorbed forms were then sought again, by 236 relaxations on PET-MAD, this time also keeping those in which a proton passes to a base. DFT relaxed none of the new forms.", "clusters": "A value “on a cluster” is the slab's in HSE06-D3(BJ), plus the named method's less HSE06-D3(BJ)'s on H6Cl4O2Si2, which is cut from each structure around the reacting atoms, with H on its 3 cut bonds. A gas is its own cluster. Those runs are PySCF's, all-electron and scalar-relativistic (X2C), with density fitting and no counterpoise correction. The functionals are in x2c-TZVPPall with added diffuse functions, and the VV10 and rVV10 terms are evaluated on densities that were converged without them. CCSD(T) is on restricted Hartree–Fock orbitals in x2c-TZVPPall, with a frozen core, and without the empty natural orbitals that MP2 and HSE06 hardly fill. MP2 adds those orbitals and the step to x2c-QZVPPall with diffuse functions, without extrapolating. Whatever the cluster leaves out, such as most of a molecule's binding by dispersion, stays the hybrid's. As a test of the cut, the change from r²SCAN+rVV10 to HSE06-D3(BJ) in the barrier differs by 0.02 eV between cluster and slab, or 2% of that value. In six steps of deposition, ωB97M-V's values on a cluster lay a mean 0.07 eV (6%) from its values on the whole slab in our DFT code, mostly binding more, and 0.19 eV (25%) for one adsorption.", "zero_point_terms": "They are harmonic, from the vibrations of 11 atoms at and around the reacting bonds, with all the others held. DFT's are from central differences of 0.03 Å, which soften the turning of an X–H, so that a free H₂'s or HF's reads up to about 200i cm⁻¹. "}, "known_errors": ["Where 17 saddles from the same search were set against experiments, mostly for small molecules on silicon and metals, r²SCAN+rVV10's energy from the gas was off by 0.38 eV on average (70% of their mean size), and too low in 16. Against seven measured activation energies of eliminations from silanes, halodisilanes and germanes in the gas, r²SCAN+rVV10 with zero-point terms was off by 0.18 eV on average (8%), and missed our mark on the changes between like reactions (0.28 eV off, or about 100% of their mean size). On those molecules ωB97M-V (7%) and CCSD(T) (5%) met our marks. The highest step of one atom's removal didn't predict the measured activation energies of eight whole etches of Si and SiO₂, and missed our mark. Three of those, all by halogens or their atoms, had a stage for which no path to a stable product was found, and the other five were off by 0.8 eV on average (about 80%). These checks, and any counts of repeated searches, are from calculations in our DFT code, another code. The quickest 26 of 28 steps that were searched afresh in both codes had the same sort of outcome, though in one a search found only a part of the path. Their r²SCAN+rVV10 barriers and other energies differed by a mean 0.018 eV (under 2%), and by at most 0.05 eV but for two reaction energies (0.13 and 0.28 eV), whose searches probably found different products. The other 2 weren't compared.", "In a random 44 steps with a whole barrier, a harder search from another seed moved that by a mean 0.04 eV (3%), and lowered no highest saddle by over 0.05 eV, but in two it found only a barrier 0.3 or 0.5 eV (5 or 48%) higher. Of eight with a partial or stray path, it lowered one by 1.05 eV (75% of those barriers' mean). Of 11 with no barrier, it gave a saddle in one. ", "Energies are electronic ones, extrapolated to no smearing, with no zero-point, thermal or entropy terms and no spin–orbit coupling. They hold for this slab and coverage, and the slab's size wasn't varied for this case.", "A lower adsorbed form may still lie nearby. ", "A surface that earlier steps prepared may not be in its lowest form. "], "doubts": ["This is one patch of 1.5 nm² of one glass, whose sites differ from each other and from other patches'. It has strained small rings, and hollows about 5 Å deep."], "reacting_bonds": {"mechanism_searched": "The reacting Si atom gains Cl, and the O atom from which it parts gains H. The proton goes by way of H₂O, which takes it and gives up one of its own.", "site_and_mechanism": "by a relay", "bonds_to_form": ["Si74–Cl105", "O107–H106", "O78–H108"], "bonds_to_break": ["Cl105–H106", "O107–H108", "Si74–O78"]}, "outcome": "Two saddles were found on the path. The step's largest rise is from the adsorbed complex to the products apart.", "values": [{"quantity": "barrier", "definition": "The energy of saddle 2 less that of the adsorbed complex. It's the path's largest rise from a minimum to a later saddle. The path itself starts 0.25 eV above the latter, and no barrier between those two was calculated. Each method takes its own largest such value, among the sound states that it calculated, so in RPBE it's from the adsorbed complex to saddle 1.", "eV": {"r²SCAN+rVV10": 1.29, "CCSD(T) on a cluster": 1.29, "HSE06-D3(BJ)": 1.31, "rev-vdW-DF2": 1.23, "RPBE": 1.69, "ωB97M-V on a cluster": 1.23}, "agreement": "The slab's 3 methods with dispersion span 0.08 eV, or 6% of r²SCAN+rVV10's value.", "zero_point_term_to_add_eV": {"r²SCAN+rVV10": 0.05}}, {"quantity": "saddle's energy from the gas", "definition": "The energy of saddle 2 less that of the reactants apart. It's negative where the saddle lies below the gas's level. Each method takes its own largest such value, among the sound states that it calculated, so in RPBE it's from the reactants apart to saddle 1.", "eV": {"r²SCAN+rVV10": 0.1, "CCSD(T) on a cluster": 0.44, "HSE06-D3(BJ)": 0.22, "rev-vdW-DF2": 0.13, "RPBE": 1.31, "ωB97M-V on a cluster": 0.28}, "agreement": "The slab's 3 methods with dispersion agree on the sign, and span 0.12 eV. RPBE, without dispersion, has the same sign as r²SCAN+rVV10.", "zero_point_term_to_add_eV": {"r²SCAN+rVV10": 0.24}}, {"quantity": "reverse barrier", "definition": "The energy of saddle 2 less that of the path's end. It's the largest such rise on the way back from the path's end. Each method takes its own largest such value, among the sound states that it calculated, so in RPBE it's from the path's end to saddle 1.", "eV": {"r²SCAN+rVV10": 0.52, "CCSD(T) on a cluster": 0.65, "HSE06-D3(BJ)": 0.58, "rev-vdW-DF2": 0.5, "RPBE": 1.2, "ωB97M-V on a cluster": 0.57}, "agreement": "The slab's 3 methods with dispersion span 0.08 eV, or 15% of r²SCAN+rVV10's value.", "zero_point_term_to_add_eV": {"r²SCAN+rVV10": 0.02}}, {"quantity": "largest rise", "definition": "Each method's own largest rise from one state to a later one, between the reactants and the products, among the states that it calculated. In r²SCAN+rVV10 it's from the adsorbed complex to the products apart.", "eV": {"r²SCAN+rVV10": 1.44, "CCSD(T) on a cluster": 1.29, "HSE06-D3(BJ)": 1.38, "rev-vdW-DF2": 1.29, "RPBE": 1.69, "ωB97M-V on a cluster": 1.3}, "agreement": "The slab's 3 methods with dispersion span 0.15 eV, or 10% of r²SCAN+rVV10's value.", "zero_point_term_to_add_eV": {"r²SCAN+rVV10": -0.07}}, {"quantity": "adsorption energy", "definition": "The energy of the adsorbed complex less that of the reactants apart. It's negative where the gas binds, and includes a proton's move to a base. Only places near the reacting sites were searched.", "eV": {"r²SCAN+rVV10": -1.19, "CCSD(T) on a cluster": -0.85, "HSE06-D3(BJ)": -1.09, "rev-vdW-DF2": -1.1, "RPBE": -0.38, "ωB97M-V on a cluster": -0.95}, "agreement": "The slab's 3 methods with dispersion agree on the sign, and span 0.10 eV, or 8% of r²SCAN+rVV10's value. RPBE, without dispersion, has the same sign as r²SCAN+rVV10.", "zero_point_term_to_add_eV": {"r²SCAN+rVV10": 0.19}}, {"quantity": "reaction energy", "definition": "The energy of the products apart less that of the reactants apart. It's negative where the step releases energy. The surface after was relaxed from this path's end, and may not be in its lowest form.", "eV": {"r²SCAN+rVV10": 0.25, "CCSD(T) on a cluster": 0.4, "HSE06-D3(BJ)": 0.29, "rev-vdW-DF2": 0.2, "RPBE": -0.12, "ωB97M-V on a cluster": 0.35}, "agreement": "The slab's 3 methods with dispersion agree on the sign, and span 0.09 eV, or 36% of r²SCAN+rVV10's value. RPBE, without dispersion, has the opposite sign to r²SCAN+rVV10.", "zero_point_term_to_add_eV": {"r²SCAN+rVV10": 0.11}}, {"quantity": "reaction energy before anything leaves", "definition": "The energy of the path's end less that of the reactants apart.", "eV": {"r²SCAN+rVV10": -0.43, "CCSD(T) on a cluster": -0.21, "HSE06-D3(BJ)": -0.36, "rev-vdW-DF2": -0.37, "RPBE": 0.12, "ωB97M-V on a cluster": -0.29}, "agreement": "The slab's 3 methods with dispersion agree on the sign, and span 0.07 eV, or 16% of r²SCAN+rVV10's value. RPBE, without dispersion, has the opposite sign to r²SCAN+rVV10.", "zero_point_term_to_add_eV": {"r²SCAN+rVV10": 0.21}}, {"quantity": "desorption energy of what leaves", "definition": "The energy of the products apart less that of the path's end. It includes the surface's relaxation afterwards, and no barrier to it was searched for.", "eV": {"r²SCAN+rVV10": 0.68, "CCSD(T) on a cluster": 0.61, "HSE06-D3(BJ)": 0.65, "rev-vdW-DF2": 0.57, "RPBE": -0.23, "ωB97M-V on a cluster": 0.64}, "agreement": "The slab's 3 methods with dispersion agree on the sign, and span 0.11 eV, or 16% of r²SCAN+rVV10's value. RPBE, without dispersion, has the opposite sign to r²SCAN+rVV10.", "zero_point_term_to_add_eV": {"r²SCAN+rVV10": -0.1}}], "rate_constants": {"about": "log₁₀ of rates in s⁻¹ over one saddle at one site, by harmonic transition-state theory. Each takes its method's energies, and r²SCAN+rVV10's quantum vibrations of the atoms that the zero-point terms cover, with those under 50 cm⁻¹ raised to that. The spread is that of the methods with dispersion. It isn't the whole error, since tunnelling, other paths, anharmonic motion and the other atoms' entropy are left out. None is given where a barrier is too low for the theory, or from a molecule that the method binds by under 3kT. They haven't been checked against measurements, and aren't rates of growth or etching.", "tables": [{"of": "From the adsorbed complex over saddle 2. The products lie above this saddle, so the whole step can be far slower. In RPBE another of the path's rises is larger, so there the step can be slower than this.", "rates": [{"celsius": 25, "log10_per_second": {"r²SCAN+rVV10": -10.8, "CCSD(T) on a cluster": -10.9, "HSE06-D3(BJ)": -11.2, "rev-vdW-DF2": -9.8, "RPBE": -16.9, "ωB97M-V on a cluster": -9.9}, "spread_in_decades": 1.4}, {"celsius": 250, "log10_per_second": {"r²SCAN+rVV10": -1.0, "CCSD(T) on a cluster": -1.1, "HSE06-D3(BJ)": -1.2, "rev-vdW-DF2": -0.4, "RPBE": -4.5, "ωB97M-V on a cluster": -0.5}, "spread_in_decades": 0.8}, {"celsius": 600, "log10_per_second": {"r²SCAN+rVV10": 4.3, "CCSD(T) on a cluster": 4.2, "HSE06-D3(BJ)": 4.1, "rev-vdW-DF2": 4.6, "RPBE": null, "ωB97M-V on a cluster": 4.6}, "spread_in_decades": 0.5}]}, {"of": "Backwards from the path's end over saddle 2. The molecule can desorb instead, so this doesn't rank gases by how readily they react.", "rates": [{"celsius": 25, "log10_per_second": {"r²SCAN+rVV10": 2.0, "CCSD(T) on a cluster": -0.2, "HSE06-D3(BJ)": 1.0, "rev-vdW-DF2": 2.4, "RPBE": null, "ωB97M-V on a cluster": 1.2}, "spread_in_decades": 2.6}, {"celsius": 250, "log10_per_second": {"r²SCAN+rVV10": 5.7, "CCSD(T) on a cluster": 4.4, "HSE06-D3(BJ)": 5.1, "rev-vdW-DF2": 5.9, "RPBE": null, "ωB97M-V on a cluster": 5.2}, "spread_in_decades": 1.5}, {"celsius": 600, "log10_per_second": {"r²SCAN+rVV10": 7.6, "CCSD(T) on a cluster": 6.8, "HSE06-D3(BJ)": 7.3, "rev-vdW-DF2": 7.7, "RPBE": null, "ωB97M-V on a cluster": 7.3}, "spread_in_decades": 0.9}]}]}, "notes": ["In the adsorbed complex a proton is already shared or has passed to a base, and no other bond has changed. That is the lowest state found before the highest saddle.", "A separate search over sites and conformers found no product of this equation alone that lies more than 0.05 eV below this path's."], "states": {"about": "All of these are r²SCAN+rVV10's, unless a key names another method. An atom's number is its place in the cell, and a bonded neighbour is any atom within about 1.3 times the sum of the covalent radii, which at a saddle can be a mere contact. Energies count from the surface before the step, with any arriving gas far away. An imaginary wavenumber is from DFT's curvature along a direction that the optimiser's model gave, so its size is roughly a lower limit. Stiff vibrations are the harmonic ones above 1300 cm⁻¹, of the atoms around the reacting bonds alone. A slab's gap and edges are those of the whole thin slab at its k-points, surface states and underside included, so they aren't the material's own. Where a molecule has no bound empty level, its LUMO is a state of its box. The dipole is the whole cell's, and is positive where its positive end is on top. Bader's charges are from VASP's smooth valence density, in basins that critic2 found, and in tests lay up to 0.23 e from those of our DFT code (about 6% of Si's, and 10% of H's). ", "in_order": [{"state": "the surface before the step", "is": "a minimum", "lengths_Å": {"Si74–O78": 1.61}, "bonded_neighbours_Å": {"Si74": "O78 1.61, Cl103 2.01, Cl101 2.03, Cl100 2.04", "O78": "Si74 1.61, Si71 1.64"}, "bader_charges_e": {"Si74": 3.0, "O78": -1.62}, "gap_eV": {"r²SCAN+rVV10": 6.41, "HSE06-D3(BJ)": 7.5}, "band_edges_from_the_vacuum_eV": {"r²SCAN+rVV10": {"highest_filled": -8.06, "lowest_empty": -1.65}, "HSE06-D3(BJ)": {"highest_filled": -9.0, "lowest_empty": -1.5}}, "dipole_e_Å": -0.24, "angles_deg": {"Si74–O78–Si71": 134}}, {"state": "the first arriving gas", "is": "a molecule of HCl", "lengths_Å": {"Cl105–H106": 1.28}, "stiff_vibrations_per_cm": [2979], "bonded_neighbours_Å": {"Cl105": "H106 1.28", "H106": "Cl105 1.28"}, "bader_charges_e": {"Cl105": -0.3, "H106": 0.3}, "homo_lumo_gap_eV": {"r²SCAN+rVV10": 7.79, "HSE06-D3(BJ)": 8.3}}, {"state": "the second arriving gas", "is": "a molecule of H₂O", "lengths_Å": {"O107–H108": 0.96}, "stiff_vibrations_per_cm": [1629, 3778, 3882], "bonded_neighbours_Å": {"O107": "H108 0.96, H109 0.96", "H108": "O107 0.96"}, "bader_charges_e": {"O107": -1.25, "H108": 0.62}, "homo_lumo_gap_eV": {"r²SCAN+rVV10": 7.19, "HSE06-D3(BJ)": 7.95}}, {"state": "the adsorbed complex", "is": "a minimum off the path, the lowest that was found before the step's heavy atoms react, which may lie at another site", "energy_eV": -1.19, "lengths_Å": {"O107–H106": 1.12, "Cl105–H106": 1.68, "O107–H108": 0.98, "H109–O94": 1.57, "Cl105–H97": 2.15}, "stiff_vibrations_per_cm": [1483, 1615, 1701, 2809, 3578], "bonded_neighbours_Å": {"O94": "H95 0.98, Si72 1.65", "H97": "O96 0.98", "Cl105": "H106 1.68", "H106": "O107 1.12, Cl105 1.68", "O107": "H108 0.98, H109 1.02, H106 1.12", "H108": "O107 0.98", "H109": "O107 1.02"}, "bader_charges_e": {"O94": -1.49, "H97": 0.69, "Cl105": -0.69, "H106": 0.61, "O107": -1.28, "H108": 0.66, "H109": 0.7, "sum over the atoms from the gas": 0.01}, "gap_eV": {"r²SCAN+rVV10": 5.63, "HSE06-D3(BJ)": 6.47}, "dipole_e_Å": -0.59}, {"state": "the path's start", "is": "a minimum", "energy_eV": -0.94, "lengths_Å": {"Si74–Cl105": 3.89, "O107–H106": 1.58, "O78–H108": 3.2, "Cl105–H106": 1.35, "O107–H108": 0.98, "Si74–O78": 1.61}}, {"state": "saddle 1", "is": "a saddle", "energy_eV": 0.03, "lengths_Å": {"Si74–Cl105": 2.17, "O107–H106": 0.97, "O78–H108": 1.07, "Cl105–H106": 2.61, "O107–H108": 1.43, "Si74–O78": 1.79}, "angles_deg": {"H106–Cl105–Si74": 101, "O78–Si74–Cl105": 88, "Cl105–H106–O107": 100, "H108–O107–H106": 110, "O107–H108–O78": 175, "Si74–O78–H108": 112}, "stiff_vibrations_per_cm": [1509, 1592, 2078, 3536, 3772], "bonded_neighbours_Å": {"Si74": "O78 1.79, Cl100 2.05, Cl103 2.07, Cl105 2.17, Cl101 2.24", "O78": "H108 1.07, Si71 1.71, Si74 1.79", "Cl105": "Si74 2.17", "H106": "O107 0.97", "O107": "H106 0.97, H109 0.98", "H108": "O78 1.07"}, "bader_charges_e": {"Si74": 2.93, "O78": -1.57, "Cl105": -0.73, "H106": 0.69, "O107": -1.33, "H108": 0.7}, "gap_eV": {"r²SCAN+rVV10": 5.37, "HSE06-D3(BJ)": 6.21}, "dipole_e_Å": -0.61}, {"state": "intermediate 1", "is": "a minimum", "energy_eV": 0.02, "lengths_Å": {"Si74–Cl105": 2.16, "O107–H106": 0.97, "O78–H108": 1.05, "Cl105–H106": 2.56, "O107–H108": 1.47, "Si74–O78": 1.79}}, {"state": "saddle 2", "is": "a saddle", "energy_eV": 0.1, "lengths_Å": {"Si74–Cl105": 2.12, "O107–H106": 0.96, "O78–H108": 1.03, "Cl105–H106": 2.8, "O107–H108": 1.53, "Si74–O78": 1.89}, "angles_deg": {"H106–Cl105–Si74": 103, "O78–Si74–Cl105": 85, "Cl105–H106–O107": 96, "H108–O107–H106": 113, "O107–H108–O78": 172, "Si74–O78–H108": 110}, "stiff_vibrations_per_cm": [1448, 1603, 2627, 3591, 3795], "bonded_neighbours_Å": {"Si74": "O78 1.89, Cl100 2.05, Cl103 2.10, Cl105 2.12, Cl101 2.17", "O78": "H108 1.03, Si71 1.69, Si74 1.89", "Cl105": "Si74 2.12", "H106": "O107 0.96", "O107": "H106 0.96, H109 0.97", "H108": "O78 1.03"}, "bader_charges_e": {"Si74": 2.91, "O78": -1.56, "Cl105": -0.72, "H106": 0.68, "O107": -1.31, "H108": 0.71}, "gap_eV": {"r²SCAN+rVV10": 5.05, "HSE06-D3(BJ)": 5.94}, "dipole_e_Å": -0.66}, {"state": "the path's end", "is": "a minimum", "energy_eV": -0.43, "lengths_Å": {"Si74–Cl105": 2.01, "O107–H106": 0.97, "O78–H108": 0.97, "Cl105–H106": 5.88, "O107–H108": 1.97, "Si74–O78": 3.65}, "stiff_vibrations_per_cm": [1606, 3608, 3721, 3788], "bonded_neighbours_Å": {"Si74": "Cl105 2.01, Cl100 2.02, Cl103 2.02, Cl101 2.03", "O78": "H108 0.97, Si71 1.61", "Cl105": "Si74 2.01", "H106": "O107 0.97", "O107": "H106 0.97, H109 0.97", "H108": "O78 0.97"}, "bader_charges_e": {"Si74": 2.9, "O78": -1.48, "Cl105": -0.71, "H106": 0.67, "O107": -1.31, "H108": 0.68}, "gap_eV": {"r²SCAN+rVV10": 6.3, "HSE06-D3(BJ)": 7.35}, "dipole_e_Å": -0.15}, {"state": "the surface after the step", "is": "a minimum", "lengths_Å": {"O78–H108": 0.98}, "stiff_vibrations_per_cm": [3517], "bonded_neighbours_Å": {"O78": "H108 0.98, Si71 1.62", "H108": "O78 0.98"}, "bader_charges_e": {"O78": -1.49, "H108": 0.69}, "gap_eV": {"r²SCAN+rVV10": 6.45, "HSE06-D3(BJ)": 7.56}, "band_edges_from_the_vacuum_eV": {"r²SCAN+rVV10": {"highest_filled": -7.99, "lowest_empty": -1.54}, "HSE06-D3(BJ)": {"highest_filled": -8.95, "lowest_empty": -1.39}}, "dipole_e_Å": -0.18}, {"state": "the first leaving gas", "is": "a molecule of H₂O", "lengths_Å": {"O107–H106": 0.96}, "stiff_vibrations_per_cm": [1636, 3782, 3885], "bonded_neighbours_Å": {"H106": "O107 0.96", "O107": "H106 0.96, H109 0.96"}, "bader_charges_e": {"H106": 0.62, "O107": -1.23}, "homo_lumo_gap_eV": {"r²SCAN+rVV10": 7.2, "HSE06-D3(BJ)": 7.96}}, {"state": "the second leaving gas", "is": "a molecule of SiCl₄", "lengths_Å": {"Si74–Cl105": 2.02}, "bonded_neighbours_Å": {"Si74": "Cl100 2.02, Cl105 2.02, Cl101 2.02, Cl103 2.02", "Cl105": "Si74 2.02"}, "bader_charges_e": {"Si74": 2.9, "Cl105": -0.73}, "homo_lumo_gap_eV": {"r²SCAN+rVV10": 7.12, "HSE06-D3(BJ)": 7.91}}]}, "structures": {"about": "Positions in Å of the reacting groups and the atoms that hold them, with the vacuum along +z. The minima and saddles are r²SCAN+rVV10's. The slab is periodic in its plane, so two bonded atoms may be printed a cell apart.", "the path's start": "Si71 10.95 0.40 14.56; Si74 9.73 1.25 17.19; O78 9.96 0.39 15.85; Cl100 10.36 0.25 18.82; Cl101 10.75 3.00 17.05; Cl103 7.76 1.71 17.35; Cl105 7.79 -2.09 17.63; H106 8.35 -2.48 16.46; O107 8.75 -2.82 14.97; H108 8.31 -2.04 14.57; H109 9.70 -2.64 14.87", "saddle 1": "Si71 10.95 0.36 14.52; Si74 9.39 1.00 17.28; O78 9.90 0.07 15.84; Cl100 10.82 0.82 18.74; Cl101 10.45 2.73 16.32; Cl103 7.77 2.24 17.62; Cl105 8.26 -0.74 17.89; H106 9.82 -2.66 17.07; O107 9.94 -2.40 16.14; H108 9.89 -0.98 16.01; H109 10.72 -2.87 15.78", "saddle 2": "Si71 10.96 0.36 14.52; Si74 9.58 1.07 17.44; O78 9.94 0.12 15.85; Cl100 11.26 0.53 18.49; Cl101 10.35 2.75 16.29; Cl103 8.47 2.42 18.61; Cl105 8.21 -0.49 17.84; H106 9.58 -2.77 16.94; O107 9.80 -2.42 16.07; H108 9.85 -0.89 16.02; H109 10.59 -2.89 15.75", "the path's end": "Si71 10.94 0.42 14.57; Si74 8.86 2.24 18.84; O78 10.02 0.43 15.89; Cl100 9.83 0.52 19.26; Cl101 10.06 3.45 17.73; Cl103 8.42 3.19 20.57; Cl105 7.17 1.87 17.81; H106 9.59 -3.27 16.31; O107 9.58 -2.36 16.00; H108 9.64 -0.40 16.20; H109 10.23 -2.32 15.28"}, "run_times": ["search for the lowest product with the learned potential PET-MAD and D3(BJ), 4 runs (102 to 109 atoms): 431 to 858 s each on 16 vCPUs (AMD EPYC).", "relaxations with the learned potential PET-MAD and D3(BJ) (104 atoms): 312 s on 8 vCPUs (Intel Xeon).", "search for the step's paths with the learned potential PET-MAD and D3(BJ) (109 atoms): 4,496 s on 16 vCPUs (Intel Xeon).", "starts for a second search with the learned potential PET-MAD and D3(BJ) (109 atoms): 361 s on 8 vCPUs (AMD EPYC).", "searches for saddles and their ends with a learned potential, and not DFT (109 atoms): 159 s on one shared H100.", "single points on a second search's paths with the learned potential PET-MAD and D3(BJ) (109 atoms): 418 s on 4 vCPUs (AMD EPYC).", "first guesses at the step's saddles with the learned potential PET-MAD and D3(BJ) (106 atoms): 470 s on 16 vCPUs (AMD EPYC).", "relaxations with a learned potential, and not DFT (101 atoms): 59 s on one shared H100.", "checks of the proposed structures with the learned potential PET-MAD and D3(BJ) (106 atoms): 68 s on 8 vCPUs (AMD EPYC).", "search for adsorbed complexes with the learned potential PET-MAD and D3(BJ), 2 runs (109 atoms): 1,105 to 1,239 s each on 16 vCPUs (AMD EPYC).", "single points of a molecule or a capped cluster in HSE06-D3(BJ), ωB97M-V, r²SCAN+rVV10, in a triple-zeta basis, in PySCF, 10 runs (2 to 14 atoms): 6 to 156 s each on 8 vCPUs (AMD EPYC, Intel Xeon).", "CCSD(T) of a molecule or a capped cluster in a triple-zeta basis, with MP2 in a quadruple-zeta one, in PySCF, 6 runs (2 to 9 atoms): 6 to 156 s each on 8 vCPUs (AMD EPYC, Intel Xeon).", "CCSD(T) of a molecule or a capped cluster in a triple-zeta basis, with MP2 in a quadruple-zeta one, in PySCF, 4 runs (14 atoms): 464 to 528 s each on 16 vCPUs (AMD EPYC)."]}